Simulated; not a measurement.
{"formula": "NiRhCu3", "space_group": "Cc", "property": "orbital make-up of the electronic states", "method": {"name": "r²SCAN, with Löwdin's projections of the states", "program": "our DFT code", "known_error": "In our tests on 61 crystals, our DFT code and VASP agreed within 0.05 eV on a centre and 1 point on a share nine times in ten, but another choice of orbitals often changes a share by 10 to 60% of itself, and typically moves a centre by 0.1 eV, or by 0.3 for an early metal's d and 0.7 for a metal's p."}, "notes": ["Our DFT code projects the states on free atoms' orbitals, made orthogonal by Löwdin's method, and our own script averages over energy, so counts and shares are approximate.", "A shell's centre is the mean energy of the middle 80% of its filled states, over all its element's atoms, and its marks are the means around their 10% and 90% points. Its count includes its share of the bonds, so a formally empty shell has one too.", "Energies are from the Fermi level, and states are counted down to −12 eV. A shell may have gaps between its marks, so its centre is a mean and needn't be a level. Weight in a distant band can pull a mark far out, and the centre too.", "Densities of states are of both spins, and are converged to about 5%, except beside narrow peaks and in dips. Those at the Fermi level are averaged over about 0.1 eV, so beside a steep edge they take in its tail.", "The rest of the states lies in shells that aren't named, such as most elements' outer s, or in no orbital, as between the atoms. Most metals' empty p shells aren't projected on, so their neighbours' counts and shares take in part of that weight."], "caution": "The crystal's structure or ground state is in some doubt; see the notes after the results.", "structure": {"cell": {"a": 11.437, "b": 4.431, "c": 4.865, "beta": 106.63}, "sites": [["Ni", "4a", 0, 0.084, 0], ["Rh", "4a", 0.0971, 0.4073, 0.6992], ["Cu", "4a", 0.2027, 0.0858, 0.396], ["Cu", "4a", 0.304, 0.4169, 0.101], ["Cu", "4a", 0.3964, 0.0872, 0.7954]], "relaxed_in": "r²SCAN", "starting_structure": "a calculated one from the Alexandria database"}, "values": {"filled_shells": {"Ni 3d": {"electrons_per_atom": 8.9, "centre_eV": -1.73, "lower_mark_eV": -3.9, "upper_mark_eV": -0.5}, "Rh 4d": {"electrons_per_atom": 8.4, "centre_eV": -2.85, "lower_mark_eV": -5.1, "upper_mark_eV": -0.5}, "Cu 3d": {"electrons_per_atom": 9.8, "centre_eV": -2.84, "lower_mark_eV": -4.4, "upper_mark_eV": -1.4}}, "states_at_the_fermi_level_per_eV_per_atom": 0.72, "mean_states_per_eV_per_atom_in_ranges_from_the_fermi_level": {"−1.5 to 0 eV": 1.45, "−0.3 to 0 eV": 0.84, "0 to 0.3 eV": 0.62, "0 to 1.5 eV": 0.44}, "shares_at_the_fermi_level_percent": {"Rh 4d": 39, "Ni 3d": 33, "Cu 3d": 14, "the rest": 15}, "states_at_the_fermi_level_per_eV_per_atom_of_its_element": {"Ni 3d": 1.18, "Rh 4d": 1.4, "Cu 3d": 0.17}}, "ground_state": {"method": "r²SCAN", "program": "our DFT code", "energy_above_hull_meV_per_atom": 47, "magnetic_order": "ferromagnetic", "kind_of_order_is_decided_in_this_method": false}, "notes_on_the_results": {"notes": ["Within 1.5 eV of the Fermi level the density of states, per eV and atom and averaged over about 0.1 eV, is highest (2.03) at −1.45 eV. Within 1.5 eV of the Fermi level it is lowest (0.28) at the upper end of that range.", "The remaining notes are on the crystal's structure and ground state.", "The magnetic order is undecided, since the lowest states are too close to rank with confidence. DFT often gives a metal weak moments that the real one lacks, so this one's may not be real."]}, "run_times": {"this_property": ["Our DFT code, r²SCAN single point with density of states (10 atoms, 648 k-points, 3,584-point k-mesh for the density of states, spin-polarised): 5.1 min on 16 vCPUs (AMD EPYC)."]}}